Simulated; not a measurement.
{"formula": "NH4NaSO4·2H2O", "space_group": "P2_12_12_1", "property": "Raman spectrum", "method": {"name": "harmonic modes at Γ, from force constants by displacements in r²SCAN+rVV10, and Born charges and Raman tensors by perturbation theory in r²SCAN, with Placzek's formula for a powder's areas at 532 nm and 300 K, off resonance", "program": "The DFT code, with our own scripts for the modes, their symmetries and their areas", "known_error": "In our tests on 40 insulators, half of 110 measured Raman lines were met within 1.4%, and nine in ten within 7%; the line of largest area was the one that is measured strongest in 8 of 10 crystals (whose spectra we took from memory), and no efficiency was set against a measured one."}, "notes": ["Strongest means of largest area. Widths aren't calculated, and a narrow line may stand taller.", "Only a few kinds of bond are examined in naming a mode's motion, so it may also stretch others.", "Polar modes are given at their transverse frequencies, with only the Raman area that is scattered within about 15 cm⁻¹ of those. Their longitudinal and oblique waves scatter at other frequencies, and are left out of the lines, the total and the shares.", "Stability away from Γ wasn't calculated.", "The remaining notes are on the crystal's structure and ground state.", "The gap in r²SCAN+rVV10 is typically 20 to 30% too narrow, by our tests."], "caution": "Some of these results are doubtful; see the notes after them.", "values": {"lines_allowed_by_symmetry": 201, "strongest_line_cm-1": 977, "strongest_line_percent_of_area": 14, "strongest_line_efficiency_1e-9_per_cm_per_sr": 37, "total_efficiency_1e-9_per_cm_per_sr": 270, "lines": [{"frequency_cm-1": 35, "symmetry": "A", "area_percent_of_strongest": null, "kinetic_energy_and_motion": "O 59%, S 16%"}, {"frequency_cm-1": 55, "symmetry": "A", "area_percent_of_strongest": 8, "kinetic_energy_and_motion": "O 64%, S 17%"}, {"frequency_cm-1": 58, "symmetry": "B1", "area_percent_of_strongest": "<1", "kinetic_energy_and_motion": "O 60%, Na 19%"}, {"frequency_cm-1": 60, "symmetry": "B1", "area_percent_of_strongest": "<1", "kinetic_energy_and_motion": "O 55%, S 22%, N 15%; shifts SO₄ groups"}, {"frequency_cm-1": 66, "symmetry": "B2", "area_percent_of_strongest": "<1", "kinetic_energy_and_motion": "O 61%, S 20%; shifts SO₄ groups"}, {"frequency_cm-1": 68, "symmetry": "B3", "area_percent_of_strongest": "<1", "kinetic_energy_and_motion": "O 84%"}, {"frequency_cm-1": 73, "symmetry": "A", "area_percent_of_strongest": 1, "kinetic_energy_and_motion": "O 83%"}, {"frequency_cm-1": 74, "symmetry": "B3", "area_percent_of_strongest": "<1", "kinetic_energy_and_motion": "O 66%, Na 15%"}, {"frequency_cm-1": 77, "symmetry": "A", "area_percent_of_strongest": 1, "kinetic_energy_and_motion": "O 60%, Na 17%"}, {"frequency_cm-1": 80, "symmetry": "B2", "area_percent_of_strongest": "<1", "kinetic_energy_and_motion": "O 67%, S 18%"}, {"frequency_cm-1": 88, "symmetry": "A", "area_percent_of_strongest": 2, "kinetic_energy_and_motion": "O 62%, S 21%; shifts SO₄ groups"}, {"frequency_cm-1": 94, "symmetry": "B3", "area_percent_of_strongest": "<1", "kinetic_energy_and_motion": "O 78%"}, {"frequency_cm-1": 103, "symmetry": "B1", "area_percent_of_strongest": 2, "kinetic_energy_and_motion": "O 78%; turns SO₄ groups"}, {"frequency_cm-1": 104, "symmetry": "B2", "area_percent_of_strongest": "<1", "kinetic_energy_and_motion": "O 80%"}, {"frequency_cm-1": 108, "symmetry": "B2", "area_percent_of_strongest": "<1", "kinetic_energy_and_motion": "O 72%"}, {"frequency_cm-1": 113, "symmetry": "B1", "area_percent_of_strongest": "<1", "kinetic_energy_and_motion": "O 68%"}, {"frequency_cm-1": 114, "symmetry": "A", "area_percent_of_strongest": 2, "kinetic_energy_and_motion": "O 66%, Na 24%"}, {"frequency_cm-1": 115, "symmetry": "B3", "area_percent_of_strongest": "<1", "kinetic_energy_and_motion": "O 57%, Na 33%"}, {"frequency_cm-1": 118, "symmetry": "A", "area_percent_of_strongest": "<1", "kinetic_energy_and_motion": "O 75%"}, {"frequency_cm-1": 120, "symmetry": "B2", "area_percent_of_strongest": "<1", "kinetic_energy_and_motion": "O 65%, Na 26%"}, {"frequency_cm-1": 123, "symmetry": "B3", "area_percent_of_strongest": "<1", "kinetic_energy_and_motion": "O 74%"}, {"frequency_cm-1": 126, "symmetry": "B3", "area_percent_of_strongest": "<1", "kinetic_energy_and_motion": "O 63%, S 18%"}, {"frequency_cm-1": 128, "symmetry": "A", "area_percent_of_strongest": 3, "kinetic_energy_and_motion": "O 62%, Na 31%"}, {"frequency_cm-1": 129, "symmetry": "B1", "area_percent_of_strongest": 2, "kinetic_energy_and_motion": "O 88%; turns SO₄ groups"}, {"frequency_cm-1": 133, "symmetry": "B1", "area_percent_of_strongest": "<1", "kinetic_energy_and_motion": "O 93%; shifts H₂O groups"}, {"frequency_cm-1": 136, "symmetry": "B2", "area_percent_of_strongest": "<1", "kinetic_energy_and_motion": "O 89%; shifts H₂O groups"}, {"frequency_cm-1": 143, "symmetry": "B2", "area_percent_of_strongest": "<1", "kinetic_energy_and_motion": "O 72%, Na 21%"}, {"frequency_cm-1": 143, "symmetry": "B3", "area_percent_of_strongest": "<1", "kinetic_energy_and_motion": "O 70%, S 22%; shifts SO₄ groups"}, {"frequency_cm-1": 168, "symmetry": "B1", "area_percent_of_strongest": "<1", "kinetic_energy_and_motion": "O 63%, Na 29%"}, {"frequency_cm-1": 170, "symmetry": "B3", "area_percent_of_strongest": "<1", "kinetic_energy_and_motion": "Na 68%, O 21%"}, {"frequency_cm-1": 174, "symmetry": "A", "area_percent_of_strongest": "<1", "kinetic_energy_and_motion": "Na 59%, O 28%"}, {"frequency_cm-1": 176, "symmetry": "B1", "area_percent_of_strongest": 1, "kinetic_energy_and_motion": "O 63%"}, {"frequency_cm-1": 177, "symmetry": "B2", "area_percent_of_strongest": "<1", "kinetic_energy_and_motion": "O 64%, Na 20%"}, {"frequency_cm-1": 183, "symmetry": "B2", "area_percent_of_strongest": 1, "kinetic_energy_and_motion": "O 58%, Na 18%"}, {"frequency_cm-1": 185, "symmetry": "B1", "area_percent_of_strongest": "<1", "kinetic_energy_and_motion": "O 63%, Na 27%"}, {"frequency_cm-1": 186, "symmetry": "A", "area_percent_of_strongest": 12, "kinetic_energy_and_motion": "N 47%, O 34%, H 19%; shifts NH₄ groups"}, {"frequency_cm-1": 190, "symmetry": "B1", "area_percent_of_strongest": 3, "kinetic_energy_and_motion": "N 47%, O 26%, H 20%; shifts NH₄ groups"}, {"frequency_cm-1": 192, "symmetry": "B2", "area_percent_of_strongest": 1, "kinetic_energy_and_motion": "N 42%, O 26%, H 16%"}, {"frequency_cm-1": 197, "symmetry": "A", "area_percent_of_strongest": 2, "kinetic_energy_and_motion": "O 47%, N 29%, H 15%"}, {"frequency_cm-1": 197, "symmetry": "B3", "area_percent_of_strongest": 2, "kinetic_energy_and_motion": "N 43%, O 28%, H 17%"}, {"frequency_cm-1": 202, "symmetry": "B2", "area_percent_of_strongest": 3, "kinetic_energy_and_motion": "N 38%, O 28%, Na 17%"}, {"frequency_cm-1": 202, "symmetry": "B1", "area_percent_of_strongest": 4, "kinetic_energy_and_motion": "N 44%, Na 21%, O 20%; shifts NH₄ groups"}, {"frequency_cm-1": 205, "symmetry": "A", "area_percent_of_strongest": "<1", "kinetic_energy_and_motion": "Na 47%, O 42%"}, {"frequency_cm-1": 206, "symmetry": "B3", "area_percent_of_strongest": "<1", "kinetic_energy_and_motion": "N 43%, O 34%; shifts NH₄ groups"}, {"frequency_cm-1": 211, "symmetry": "B3", "area_percent_of_strongest": "<1", "kinetic_energy_and_motion": "Na 44%, O 38%"}, {"frequency_cm-1": 212, "symmetry": "B3", "area_percent_of_strongest": "<1", "kinetic_energy_and_motion": "O 55%, Na 23%"}, {"frequency_cm-1": 216, "symmetry": "A", "area_percent_of_strongest": "<1", "kinetic_energy_and_motion": "O 45%, Na 29%"}, {"frequency_cm-1": 217, "symmetry": "B1", "area_percent_of_strongest": "<1", "kinetic_energy_and_motion": "O 55%, Na 26%"}, {"frequency_cm-1": 221, "symmetry": "B2", "area_percent_of_strongest": "<1", "kinetic_energy_and_motion": "O 44%, Na 40%"}, {"frequency_cm-1": 221, "symmetry": "B3", "area_percent_of_strongest": "<1", "kinetic_energy_and_motion": "O 72%"}, {"frequency_cm-1": 226, "symmetry": "A", "area_percent_of_strongest": "<1", "kinetic_energy_and_motion": "O 69%, Na 16%"}, {"frequency_cm-1": 227, "symmetry": "B2", "area_percent_of_strongest": "<1", "kinetic_energy_and_motion": "O 45%, N 33%"}, {"frequency_cm-1": 233, "symmetry": "B1", "area_percent_of_strongest": "<1", "kinetic_energy_and_motion": "O 33%, N 32%, Na 23%"}, {"frequency_cm-1": 234, "symmetry": "B1", "area_percent_of_strongest": "<1", "kinetic_energy_and_motion": "O 78%; shifts H₂O groups"}, {"frequency_cm-1": 239, "symmetry": "B2", "area_percent_of_strongest": "<1", "kinetic_energy_and_motion": "O 63%"}, {"frequency_cm-1": 240, "symmetry": "B3", "area_percent_of_strongest": 2, "kinetic_energy_and_motion": "O 48%, N 22%, Na 20%"}, {"frequency_cm-1": 243, "symmetry": "A", "area_percent_of_strongest": 6, "kinetic_energy_and_motion": "N 59%, O 19%, H 17%; shifts NH₄ groups"}, {"frequency_cm-1": 247, "symmetry": "A", "area_percent_of_strongest": 1, "kinetic_energy_and_motion": "O 71%; shifts H₂O groups"}, {"frequency_cm-1": 258, "symmetry": "B2", "area_percent_of_strongest": "<1", "kinetic_energy_and_motion": "O 49%, N 26%"}, {"frequency_cm-1": 262, "symmetry": "B1", "area_percent_of_strongest": "<1", "kinetic_energy_and_motion": "N 36%, O 35%"}, {"frequency_cm-1": 269, "symmetry": "B3", "area_percent_of_strongest": 2, "kinetic_energy_and_motion": "O 48%, N 31%"}, {"frequency_cm-1": 280, "symmetry": "A", "area_percent_of_strongest": "<1", "kinetic_energy_and_motion": "O 78%; shifts H₂O groups"}, {"frequency_cm-1": 281, "symmetry": "B3", "area_percent_of_strongest": "<1", "kinetic_energy_and_motion": "O 71%; shifts H₂O groups"}, {"frequency_cm-1": 283, "symmetry": "B3", "area_percent_of_strongest": "<1", "kinetic_energy_and_motion": "O 81%; shifts H₂O groups"}, {"frequency_cm-1": 285, "symmetry": "A", "area_percent_of_strongest": 1, "kinetic_energy_and_motion": "O 80%; shifts H₂O groups"}, {"frequency_cm-1": 306, "symmetry": "B1", "area_percent_of_strongest": "<1", "kinetic_energy_and_motion": "O 63%, Na 27%; shifts H₂O groups"}, {"frequency_cm-1": 308, "symmetry": "B2", "area_percent_of_strongest": "<1", "kinetic_energy_and_motion": "O 56%, Na 32%; shifts H₂O groups"}, {"frequency_cm-1": 328, "symmetry": "B2", "area_percent_of_strongest": "<1", "kinetic_energy_and_motion": "O 37%, Na 36%, H 25%"}, {"frequency_cm-1": 331, "symmetry": "B1", "area_percent_of_strongest": "<1", "kinetic_energy_and_motion": "O 47%, Na 44%"}, {"frequency_cm-1": 335, "symmetry": "A", "area_percent_of_strongest": "<1", "kinetic_energy_and_motion": "H 92%; turns NH₄ groups"}, {"frequency_cm-1": 336, "symmetry": "B3", "area_percent_of_strongest": "<1", "kinetic_energy_and_motion": "H 92%; turns NH₄ groups"}, {"frequency_cm-1": 338, "symmetry": "B1", "area_percent_of_strongest": 3, "kinetic_energy_and_motion": "H 89%; turns NH₄ groups"}, {"frequency_cm-1": 339, "symmetry": "B2", "area_percent_of_strongest": "<1", "kinetic_energy_and_motion": "H 70%, O 16%; turns NH₄ groups"}, {"frequency_cm-1": 404, "symmetry": "B3", "area_percent_of_strongest": 1, "kinetic_energy_and_motion": "H 95%; turns NH₄ groups"}, {"frequency_cm-1": 406, "symmetry": "B1", "area_percent_of_strongest": "<1", "kinetic_energy_and_motion": "H 96%; turns NH₄ groups"}, {"frequency_cm-1": 407, "symmetry": "A", "area_percent_of_strongest": 2, "kinetic_energy_and_motion": "H 93%; turns NH₄ groups"}, {"frequency_cm-1": 407, "symmetry": "B2", "area_percent_of_strongest": "<1", "kinetic_energy_and_motion": "H 93%; turns NH₄ groups"}, {"frequency_cm-1": 439, "symmetry": "A", "area_percent_of_strongest": 5, "kinetic_energy_and_motion": "O 91%; bends SO₄ groups"}, {"frequency_cm-1": 440, "symmetry": "B3", "area_percent_of_strongest": "<1", "kinetic_energy_and_motion": "O 95%; bends SO₄ groups"}, {"frequency_cm-1": 442, "symmetry": "B1", "area_percent_of_strongest": 15, "kinetic_energy_and_motion": "O 95%; bends SO₄ groups"}, {"frequency_cm-1": 443, "symmetry": "B2", "area_percent_of_strongest": "<1", "kinetic_energy_and_motion": "O 93%; bends SO₄ groups"}, {"frequency_cm-1": 457, "symmetry": "B3", "area_percent_of_strongest": "<1", "kinetic_energy_and_motion": "O 81%, H 17%; bends SO₄ groups"}, {"frequency_cm-1": 458, "symmetry": "A", "area_percent_of_strongest": 13, "kinetic_energy_and_motion": "O 92%; bends SO₄ groups"}, {"frequency_cm-1": 461, "symmetry": "B2", "area_percent_of_strongest": "<1", "kinetic_energy_and_motion": "O 92%; bends SO₄ groups"}, {"frequency_cm-1": 463, "symmetry": "B1", "area_percent_of_strongest": 2, "kinetic_energy_and_motion": "O 87%; bends SO₄ groups"}, {"frequency_cm-1": 481, "symmetry": "B1", "area_percent_of_strongest": 2, "kinetic_energy_and_motion": "H 81%, O 16%; turns NH₄ groups"}, {"frequency_cm-1": 486, "symmetry": "B2", "area_percent_of_strongest": "<1", "kinetic_energy_and_motion": "H 90%; turns NH₄ groups"}, {"frequency_cm-1": 489, "symmetry": "A", "area_percent_of_strongest": 1, "kinetic_energy_and_motion": "H 88%; turns NH₄ groups"}, {"frequency_cm-1": 489, "symmetry": "B3", "area_percent_of_strongest": "<1", "kinetic_energy_and_motion": "H 81%, O 18%; turns NH₄ groups"}, {"frequency_cm-1": 569, "symmetry": "A", "area_percent_of_strongest": 2, "kinetic_energy_and_motion": "H 81%; turns H₂O groups"}, {"frequency_cm-1": 571, "symmetry": "B3", "area_percent_of_strongest": "<1", "kinetic_energy_and_motion": "H 94%; turns H₂O groups"}, {"frequency_cm-1": 584, "symmetry": "B2", "area_percent_of_strongest": "<1", "kinetic_energy_and_motion": "H 86%; turns H₂O groups"}, {"frequency_cm-1": 587, "symmetry": "B1", "area_percent_of_strongest": "<1", "kinetic_energy_and_motion": "H 93%; turns H₂O groups"}, {"frequency_cm-1": 599, "symmetry": "B1", "area_percent_of_strongest": "<1", "kinetic_energy_and_motion": "O 59%, H 24%, S 16%; bends SO₄ groups"}, {"frequency_cm-1": 599, "symmetry": "B2", "area_percent_of_strongest": 3, "kinetic_energy_and_motion": "O 67%, S 20%; bends SO₄ groups"}, {"frequency_cm-1": 600, "symmetry": "B3", "area_percent_of_strongest": 2, "kinetic_energy_and_motion": "O 66%, S 19%; bends SO₄ groups"}, {"frequency_cm-1": 601, "symmetry": "A", "area_percent_of_strongest": "<1", "kinetic_energy_and_motion": "O 69%, S 20%; bends SO₄ groups"}, {"frequency_cm-1": 602, "symmetry": "B1", "area_percent_of_strongest": 2, "kinetic_energy_and_motion": "O 70%, S 22%; bends SO₄ groups"}, {"frequency_cm-1": 603, "symmetry": "B3", "area_percent_of_strongest": 1, "kinetic_energy_and_motion": "O 67%, S 21%; bends SO₄ groups"}, {"frequency_cm-1": 606, "symmetry": "A", "area_percent_of_strongest": 2, "kinetic_energy_and_motion": "O 61%, H 22%, S 17%; bends SO₄ groups"}, {"frequency_cm-1": 608, "symmetry": "B2", "area_percent_of_strongest": "<1", "kinetic_energy_and_motion": "O 71%, S 20%; bends SO₄ groups"}, {"frequency_cm-1": 618, "symmetry": "A", "area_percent_of_strongest": 5, "kinetic_energy_and_motion": "O 74%, S 20%; bends SO₄ groups"}, {"frequency_cm-1": 621, "symmetry": "B1", "area_percent_of_strongest": "<1", "kinetic_energy_and_motion": "O 74%, S 19%; bends SO₄ groups"}, {"frequency_cm-1": 621, "symmetry": "B3", "area_percent_of_strongest": 1, "kinetic_energy_and_motion": "O 76%, S 17%; bends SO₄ groups"}, {"frequency_cm-1": 622, "symmetry": "B2", "area_percent_of_strongest": "<1", "kinetic_energy_and_motion": "O 68%, S 16%; bends SO₄ groups"}, {"frequency_cm-1": 639, "symmetry": "A", "area_percent_of_strongest": 1, "kinetic_energy_and_motion": "H 86%; turns H₂O groups"}, {"frequency_cm-1": 641, "symmetry": "B2", "area_percent_of_strongest": "<1", "kinetic_energy_and_motion": "H 88%; turns H₂O groups"}, {"frequency_cm-1": 646, "symmetry": "B1", "area_percent_of_strongest": "<1", "kinetic_energy_and_motion": "H 79%, O 17%; turns H₂O groups"}, {"frequency_cm-1": 646, "symmetry": "B3", "area_percent_of_strongest": "<1", "kinetic_energy_and_motion": "H 83%; turns H₂O groups"}, {"frequency_cm-1": 660, "symmetry": "A", "area_percent_of_strongest": "<1", "kinetic_energy_and_motion": "H 94%; turns H₂O groups"}, {"frequency_cm-1": 661, "symmetry": "B2", "area_percent_of_strongest": 1, "kinetic_energy_and_motion": "H 90%; turns H₂O groups"}, {"frequency_cm-1": 667, "symmetry": "B1", "area_percent_of_strongest": "<1", "kinetic_energy_and_motion": "H 93%; turns H₂O groups"}, {"frequency_cm-1": 667, "symmetry": "B3", "area_percent_of_strongest": "<1", "kinetic_energy_and_motion": "H 95%; turns H₂O groups"}, {"frequency_cm-1": 740, "symmetry": "A", "area_percent_of_strongest": "<1", "kinetic_energy_and_motion": "H 94%; turns H₂O groups"}, {"frequency_cm-1": 748, "symmetry": "B2", "area_percent_of_strongest": "<1", "kinetic_energy_and_motion": "H 93%; turns H₂O groups"}, {"frequency_cm-1": 751, "symmetry": "B3", "area_percent_of_strongest": "<1", "kinetic_energy_and_motion": "H 94%; turns H₂O groups"}, {"frequency_cm-1": 759, "symmetry": "B1", "area_percent_of_strongest": "<1", "kinetic_energy_and_motion": "H 89%; turns H₂O groups"}, {"frequency_cm-1": 761, "symmetry": "B2", "area_percent_of_strongest": "<1", "kinetic_energy_and_motion": "H 93%; turns H₂O groups"}, {"frequency_cm-1": 762, "symmetry": "B1", "area_percent_of_strongest": "<1", "kinetic_energy_and_motion": "H 94%; turns H₂O groups"}, {"frequency_cm-1": 765, "symmetry": "A", "area_percent_of_strongest": "<1", "kinetic_energy_and_motion": "H 93%; turns H₂O groups"}, {"frequency_cm-1": 766, "symmetry": "B3", "area_percent_of_strongest": "<1", "kinetic_energy_and_motion": "H 89%; turns H₂O groups"}, {"frequency_cm-1": 782, "symmetry": "B1", "area_percent_of_strongest": "<1", "kinetic_energy_and_motion": "H 94%; turns H₂O groups"}, {"frequency_cm-1": 789, "symmetry": "B3", "area_percent_of_strongest": "<1", "kinetic_energy_and_motion": "H 93%; turns H₂O groups"}, {"frequency_cm-1": 792, "symmetry": "A", "area_percent_of_strongest": 2, "kinetic_energy_and_motion": "H 92%; turns H₂O groups"}, {"frequency_cm-1": 792, "symmetry": "B2", "area_percent_of_strongest": "<1", "kinetic_energy_and_motion": "H 91%; turns H₂O groups"}, {"frequency_cm-1": 975, "symmetry": "B1", "area_percent_of_strongest": "<1", "kinetic_energy_and_motion": "O 97%; stretches S–O symmetrically"}, {"frequency_cm-1": 977, "symmetry": "A", "area_percent_of_strongest": 100, "kinetic_energy_and_motion": "O 98%; stretches S–O symmetrically"}, {"frequency_cm-1": 977, "symmetry": "B2", "area_percent_of_strongest": "<1", "kinetic_energy_and_motion": "O 98%; stretches S–O symmetrically"}, {"frequency_cm-1": 978, "symmetry": "B3", "area_percent_of_strongest": "<1", "kinetic_energy_and_motion": "O 98%; stretches S–O symmetrically"}, {"frequency_cm-1": 1049, "symmetry": "A", "area_percent_of_strongest": "<1", "kinetic_energy_and_motion": "O 54%, S 44%; stretches S–O antisymmetrically"}, {"frequency_cm-1": 1050, "symmetry": "B2", "area_percent_of_strongest": 6, "kinetic_energy_and_motion": "O 54%, S 44%; stretches S–O antisymmetrically"}, {"frequency_cm-1": 1052, "symmetry": "B3", "area_percent_of_strongest": "<1", "kinetic_energy_and_motion": "O 54%, S 44%; stretches S–O antisymmetrically"}, {"frequency_cm-1": 1056, "symmetry": "B1", "area_percent_of_strongest": "<1", "kinetic_energy_and_motion": "O 54%, S 44%; stretches S–O antisymmetrically"}, {"frequency_cm-1": 1099, "symmetry": "B1", "area_percent_of_strongest": "<1", "kinetic_energy_and_motion": "O 56%, S 43%; stretches S–O antisymmetrically"}, {"frequency_cm-1": 1102, "symmetry": "A", "area_percent_of_strongest": 5, "kinetic_energy_and_motion": "O 56%, S 44%; stretches S–O antisymmetrically"}, {"frequency_cm-1": 1123, "symmetry": "B3", "area_percent_of_strongest": 2, "kinetic_energy_and_motion": "O 54%, S 44%; stretches S–O antisymmetrically"}, {"frequency_cm-1": 1139, "symmetry": "B2", "area_percent_of_strongest": "<1", "kinetic_energy_and_motion": "O 54%, S 44%; stretches S–O antisymmetrically"}, {"frequency_cm-1": 1156, "symmetry": "B2", "area_percent_of_strongest": "<1", "kinetic_energy_and_motion": "O 55%, S 43%; stretches S–O antisymmetrically"}, {"frequency_cm-1": 1158, "symmetry": "A", "area_percent_of_strongest": 5, "kinetic_energy_and_motion": "O 55%, S 43%; stretches S–O antisymmetrically"}, {"frequency_cm-1": 1161, "symmetry": "B1", "area_percent_of_strongest": "<1", "kinetic_energy_and_motion": "O 55%, S 43%; stretches S–O antisymmetrically"}, {"frequency_cm-1": 1162, "symmetry": "B3", "area_percent_of_strongest": 1, "kinetic_energy_and_motion": "O 54%, S 43%; stretches S–O antisymmetrically"}, {"frequency_cm-1": 1447, "symmetry": "B1", "area_percent_of_strongest": "<1", "kinetic_energy_and_motion": "H 88%; bends NH₄ groups"}, {"frequency_cm-1": 1449, "symmetry": "B3", "area_percent_of_strongest": "<1", "kinetic_energy_and_motion": "H 88%; bends NH₄ groups"}, {"frequency_cm-1": 1450, "symmetry": "B2", "area_percent_of_strongest": "<1", "kinetic_energy_and_motion": "H 88%; bends NH₄ groups"}, {"frequency_cm-1": 1451, "symmetry": "A", "area_percent_of_strongest": "<1", "kinetic_energy_and_motion": "H 87%; bends NH₄ groups"}, {"frequency_cm-1": 1482, "symmetry": "B2", "area_percent_of_strongest": "<1", "kinetic_energy_and_motion": "H 87%; bends NH₄ groups"}, {"frequency_cm-1": 1485, "symmetry": "A", "area_percent_of_strongest": 1, "kinetic_energy_and_motion": "H 86%; bends NH₄ groups"}, {"frequency_cm-1": 1493, "symmetry": "B1", "area_percent_of_strongest": "<1", "kinetic_energy_and_motion": "H 87%; bends NH₄ groups"}, {"frequency_cm-1": 1497, "symmetry": "B3", "area_percent_of_strongest": "<1", "kinetic_energy_and_motion": "H 86%; bends NH₄ groups"}, {"frequency_cm-1": 1512, "symmetry": "B3", "area_percent_of_strongest": "<1", "kinetic_energy_and_motion": "H 88%; bends NH₄ groups"}, {"frequency_cm-1": 1512, "symmetry": "B1", "area_percent_of_strongest": "<1", "kinetic_energy_and_motion": "H 87%; bends NH₄ groups"}, {"frequency_cm-1": 1513, "symmetry": "A", "area_percent_of_strongest": 1, "kinetic_energy_and_motion": "H 88%; bends NH₄ groups"}, {"frequency_cm-1": 1514, "symmetry": "B2", "area_percent_of_strongest": "<1", "kinetic_energy_and_motion": "H 87%; bends NH₄ groups"}, {"frequency_cm-1": 1663, "symmetry": "B1", "area_percent_of_strongest": "<1", "kinetic_energy_and_motion": "H 94%; bends H₂O groups"}, {"frequency_cm-1": 1666, "symmetry": "A", "area_percent_of_strongest": "<1", "kinetic_energy_and_motion": "H 94%; bends H₂O groups"}, {"frequency_cm-1": 1672, "symmetry": "B2", "area_percent_of_strongest": "<1", "kinetic_energy_and_motion": "H 94%; bends H₂O groups"}, {"frequency_cm-1": 1675, "symmetry": "B3", "area_percent_of_strongest": "<1", "kinetic_energy_and_motion": "H 94%; bends H₂O groups"}, {"frequency_cm-1": 1683, "symmetry": "B2", "area_percent_of_strongest": "<1", "kinetic_energy_and_motion": "H 94%; bends H₂O groups"}, {"frequency_cm-1": 1685, "symmetry": "A", "area_percent_of_strongest": 2, "kinetic_energy_and_motion": "H 94%; bends H₂O groups"}, {"frequency_cm-1": 1695, "symmetry": "B3", "area_percent_of_strongest": 2, "kinetic_energy_and_motion": "H 94%; bends H₂O groups"}, {"frequency_cm-1": 1703, "symmetry": "B1", "area_percent_of_strongest": "<1", "kinetic_energy_and_motion": "H 94%; bends H₂O groups"}, {"frequency_cm-1": 1726, "symmetry": "B3", "area_percent_of_strongest": "<1", "kinetic_energy_and_motion": "H 100%; bends NH₄ groups"}, {"frequency_cm-1": 1726, "symmetry": "B1", "area_percent_of_strongest": "<1", "kinetic_energy_and_motion": "H 100%; bends NH₄ groups"}, {"frequency_cm-1": 1729, "symmetry": "A", "area_percent_of_strongest": "<1", "kinetic_energy_and_motion": "H 99%; bends NH₄ groups"}, {"frequency_cm-1": 1729, "symmetry": "B2", "area_percent_of_strongest": "<1", "kinetic_energy_and_motion": "H 99%; bends NH₄ groups"}, {"frequency_cm-1": 1750, "symmetry": "B1", "area_percent_of_strongest": "<1", "kinetic_energy_and_motion": "H 100%; bends NH₄ groups"}, {"frequency_cm-1": 1753, "symmetry": "B3", "area_percent_of_strongest": "<1", "kinetic_energy_and_motion": "H 99%; bends NH₄ groups"}, {"frequency_cm-1": 1754, "symmetry": "B2", "area_percent_of_strongest": "<1", "kinetic_energy_and_motion": "H 100%; bends NH₄ groups"}, {"frequency_cm-1": 1755, "symmetry": "A", "area_percent_of_strongest": 2, "kinetic_energy_and_motion": "H 99%; bends NH₄ groups"}, {"frequency_cm-1": 3206, "symmetry": "B1", "area_percent_of_strongest": 9, "kinetic_energy_and_motion": "H 99%; stretches N–H"}, {"frequency_cm-1": 3206, "symmetry": "B3", "area_percent_of_strongest": 2, "kinetic_energy_and_motion": "H 98%; stretches N–H"}, {"frequency_cm-1": 3207, "symmetry": "B2", "area_percent_of_strongest": 1, "kinetic_energy_and_motion": "H 97%; stretches N–H"}, {"frequency_cm-1": 3208, "symmetry": "A", "area_percent_of_strongest": 74, "kinetic_energy_and_motion": "H 97%; stretches N–H"}, {"frequency_cm-1": 3224, "symmetry": "B1", "area_percent_of_strongest": 4, "kinetic_energy_and_motion": "H 91%; stretches N–H antisymmetrically"}, {"frequency_cm-1": 3225, "symmetry": "A", "area_percent_of_strongest": 5, "kinetic_energy_and_motion": "H 91%; stretches N–H antisymmetrically"}, {"frequency_cm-1": 3232, "symmetry": "B3", "area_percent_of_strongest": 18, "kinetic_energy_and_motion": "H 91%; stretches N–H antisymmetrically"}, {"frequency_cm-1": 3234, "symmetry": "B2", "area_percent_of_strongest": 7, "kinetic_energy_and_motion": "H 92%; stretches N–H antisymmetrically"}, {"frequency_cm-1": 3245, "symmetry": "A", "area_percent_of_strongest": 29, "kinetic_energy_and_motion": "H 92%; stretches N–H antisymmetrically"}, {"frequency_cm-1": 3258, "symmetry": "B1", "area_percent_of_strongest": 23, "kinetic_energy_and_motion": "H 92%; stretches N–H antisymmetrically"}, {"frequency_cm-1": 3258, "symmetry": "B2", "area_percent_of_strongest": 6, "kinetic_energy_and_motion": "H 91%; stretches N–H antisymmetrically"}, {"frequency_cm-1": 3259, "symmetry": "B3", "area_percent_of_strongest": 5, "kinetic_energy_and_motion": "H 92%; stretches N–H antisymmetrically"}, {"frequency_cm-1": 3268, "symmetry": "A", "area_percent_of_strongest": 20, "kinetic_energy_and_motion": "H 93%; stretches N–H antisymmetrically"}, {"frequency_cm-1": 3275, "symmetry": "B2", "area_percent_of_strongest": 2, "kinetic_energy_and_motion": "H 93%; stretches N–H antisymmetrically"}, {"frequency_cm-1": 3280, "symmetry": "B3", "area_percent_of_strongest": 10, "kinetic_energy_and_motion": "H 92%; stretches N–H antisymmetrically"}, {"frequency_cm-1": 3286, "symmetry": "B1", "area_percent_of_strongest": 5, "kinetic_energy_and_motion": "H 92%; stretches N–H antisymmetrically"}, {"frequency_cm-1": 3425, "symmetry": "B3", "area_percent_of_strongest": "<1", "kinetic_energy_and_motion": "H 94%; stretches O–H"}, {"frequency_cm-1": 3426, "symmetry": "A", "area_percent_of_strongest": 9, "kinetic_energy_and_motion": "H 95%; stretches O–H"}, {"frequency_cm-1": 3426, "symmetry": "B1", "area_percent_of_strongest": 2, "kinetic_energy_and_motion": "H 94%; stretches O–H"}, {"frequency_cm-1": 3428, "symmetry": "B2", "area_percent_of_strongest": "<1", "kinetic_energy_and_motion": "H 95%; stretches O–H"}, {"frequency_cm-1": 3441, "symmetry": "B2", "area_percent_of_strongest": 1, "kinetic_energy_and_motion": "H 94%; stretches O–H"}, {"frequency_cm-1": 3445, "symmetry": "A", "area_percent_of_strongest": 79, "kinetic_energy_and_motion": "H 94%; stretches O–H"}, {"frequency_cm-1": 3448, "symmetry": "B1", "area_percent_of_strongest": 7, "kinetic_energy_and_motion": "H 96%; stretches O–H symmetrically"}, {"frequency_cm-1": 3461, "symmetry": "B3", "area_percent_of_strongest": "<1", "kinetic_energy_and_motion": "H 95%; stretches O–H"}, {"frequency_cm-1": 3490, "symmetry": "B2", "area_percent_of_strongest": "<1", "kinetic_energy_and_motion": "H 94%; stretches O–H"}, {"frequency_cm-1": 3491, "symmetry": "A", "area_percent_of_strongest": 40, "kinetic_energy_and_motion": "H 94%; stretches O–H"}, {"frequency_cm-1": 3506, "symmetry": "B1", "area_percent_of_strongest": 4, "kinetic_energy_and_motion": "H 93%; stretches O–H"}, {"frequency_cm-1": 3507, "symmetry": "B3", "area_percent_of_strongest": 9, "kinetic_energy_and_motion": "H 94%; stretches O–H"}, {"frequency_cm-1": 3557, "symmetry": "A", "area_percent_of_strongest": 56, "kinetic_energy_and_motion": "H 94%; stretches O–H"}, {"frequency_cm-1": 3558, "symmetry": "B2", "area_percent_of_strongest": 6, "kinetic_energy_and_motion": "H 94%; stretches O–H"}, {"frequency_cm-1": 3567, "symmetry": "B1", "area_percent_of_strongest": "<1", "kinetic_energy_and_motion": "H 94%; stretches O–H"}, {"frequency_cm-1": 3595, "symmetry": "B3", "area_percent_of_strongest": "<1", "kinetic_energy_and_motion": "H 94%; stretches O–H"}], "optical_modes_by_where_symmetry_allows_them": {"Raman": "51A", "Raman and infrared": "50B1 + 50B2 + 50B3"}, "mean_electronic_permittivity": 2.16}, "structure": {"cell": {"a": 6.193, "b": 8.011, "c": 12.637}, "sites": [["Na", "4a", 0.0813, 0.2315, 0.4873], ["N", "4a", 0.1362, 0.1451, 0.1568], ["H", "4a", -0.0011, 0.7203, 0.3418], ["H", "4a", 0.1267, 0.6001, 0.824], ["H", "4a", 0.1385, 0.077, 0.0876], ["H", "4a", 0.1407, 0.0665, 0.2215], ["H", "4a", 0.1601, 0.4724, 0.9133], ["H", "4a", 0.2066, 0.7675, 0.1981], ["H", "4a", 0.2324, 0.4066, 0.6527], ["H", "4a", 0.2339, 0.7746, 0.6578], ["S", "4a", 0.1235, 0.1071, 0.884], ["O", "4a", 0.0731, 0.5828, 0.6828], ["O", "4a", 0.1088, 0.2668, 0.9403], ["O", "4a", 0.1406, 0.9677, 0.9607], ["O", "4a", 0.1718, 0.592, 0.8977], ["O", "4a", 0.1833, 0.8939, 0.3133], ["O", "4a", 0.1955, 0.6985, 0.1347]], "relaxed_in": "r²SCAN+rVV10", "starting_structure": "a calculated one from the Materials Project"}, "ground_state": {"method": "r²SCAN+rVV10", "program": "dft", "energy_above_hull_meV_per_atom": 1, "magnetic_order": "none"}, "notes_on_the_results": {"notes": ["Its lines under 50 cm⁻¹ aren't counted among the strongest, in the shares or in the efficiencies. They lie close to the laser's own line, and their areas go nearly as the inverse square of an unsure frequency. As calculated, and in percent of the strongest line above 50 cm⁻¹, the area is 2 at 35 cm⁻¹.", "The line at 3445 cm⁻¹ is 79% as strong as the strongest, so the calculation's error could make them change places.", "In the vibration at 977 cm⁻¹, with the largest move of an atom taken as 0.1 Å, the first-order changes of length include +0.06 to +0.11 Å for S–O (1.47 to 1.49 Å long, and changing most at 1.49) and −0.06 to 0.00 Å for Na–O (2.32 to 2.43 Å long, and changing most at 2.43).", "For the three strongest lines above 50 cm⁻¹, the sites with at least 15% of the kinetic energy are: O1 (33%), O5 (28%), O3 (20%) and O2 (17%) in the A line at 977 cm⁻¹; H7 (64%) and H5 (27%) in the A line at 3445 cm⁻¹; H4 (53%) and H3 (39%) in the A line at 3208 cm⁻¹. An element's sites are numbered in the structure's order."]}, "run_times": {"this_property": ["r²SCAN+rVV10 finite-difference Γ-point phonons with their ground state (68 atoms, 18 k-points): 19 min on 16 vCPUs (Intel Xeon).", "r²SCAN DFPT permittivity and Born charges with their ground state (68 atoms, 18 k-points, further k-points of its own for the field's response): 41 s on 16 vCPUs (Intel Xeon).", "r²SCAN DFPT Raman tensors and χ⁽²⁾ with their ground state (68 atoms, 12 k-points, 24-point k-mesh for the density and further k-points of its own for the field's response): 5.2 min on 16 vCPUs (Intel Xeon).", "Together these used 6.6 vCPU-hours."]}}